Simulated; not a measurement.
{"formula": "Ag2CdGeS4", "space_group": "Pmn2_1", "property": "orbital make-up of the electronic states", "method": {"name": "r²SCAN, with Löwdin's projections of the states", "program": "our DFT code", "known_error": "In our tests on 61 crystals, our DFT code and VASP agreed within 0.05 eV on a centre and 1 point on a share nine times in ten, but another choice of orbitals often changes a share by 10 to 60% of itself, and typically moves a centre by 0.1 eV, or by 0.3 for an early metal's d and 0.7 for a metal's p."}, "notes": ["Our DFT code projects the states on free atoms' orbitals, made orthogonal by Löwdin's method, and our own script averages over energy, so counts and shares are approximate.", "A shell's centre is the mean energy of the middle 80% of its filled states, over all its element's atoms, and its marks are the means around their 10% and 90% points. Its count includes its share of the bonds, so a formally empty shell has one too.", "In our tests against measurement (in arXiv:1505.05245 and arXiv:2007.11150), r²SCAN put the d states of Zn and Cd 1.6 to 3.2 eV too high.", "Energies are from the valence-band top, and states are counted down to −12 eV, or −17 for Cd 4d, Ge 4s, Ge 4p and S 3p. A shell may have gaps between its marks, so its centre is a mean and needn't be a level. Weight in a distant band can pull a mark far out, and the centre too.", "The shares of the highest filled and the lowest empty state are means over any states that are degenerate with them. Those within 0.3 eV can differ, since a flatter band nearby can outweigh that state.", "The remaining notes are on the crystal's structure and ground state.", "r²SCAN puts Cu's and Ag's filled d levels too high, so such a compound's gap is typically 0.6 to 1.1 eV too narrow, and can close."], "caution": "Some of these results are doubtful; see the notes after them.", "structure": {"cell": {"a": 7.785, "b": 7.102, "c": 6.654}, "sites": [["Ag", "4b", 0.2411, 0.1729, 0], ["Cd", "2a", 0, 0.3583, 0.4805], ["Ge", "2a", 0, 0.6739, 0.9847], ["S", "2a", 0, 0.3818, 0.8652], ["S", "2a", 0, 0.6802, 0.3191], ["S", "4b", 0.2318, 0.8313, 0.8779]], "relaxed_in": "r²SCAN", "starting_structure": "a calculated one from the Materials Project"}, "values": {"filled_shells": {"Ag 4d": {"electrons_per_atom": 9.8, "centre_eV": -3.03, "lower_mark_eV": -4.3, "upper_mark_eV": -1.2}, "Cd 4d": {"electrons_per_atom": 10.0, "centre_eV": -8.39, "lower_mark_eV": -8.7, "upper_mark_eV": -7.9}, "Ge 4s": {"electrons_per_atom": 1.2, "centre_eV": -10.61, "lower_mark_eV": -14.5, "upper_mark_eV": -6.7}, "Ge 4p": {"electrons_per_atom": 2.2, "centre_eV": null, "lower_mark_eV": null, "upper_mark_eV": -2.4}, "S 3p": {"electrons_per_atom": 4.8, "centre_eV": -3.07, "lower_mark_eV": -5.8, "upper_mark_eV": -0.7}}, "shares_within_0.3_eV_of_the_valence_band_top_percent": {"S 3p": 69, "Ag 4d": 27, "the rest": 3}, "shares_within_0.3_eV_of_the_conduction_band_bottom_percent": {"S 3p": 18, "Ge 4s": 13, "Ag 4d": 2, "the rest": 67}, "shares_of_the_highest_filled_state_percent": {"S 3p": 71, "Ag 4d": 27, "Cd 4d": 1, "the rest": 1}, "shares_of_the_lowest_empty_state_percent": {"Ge 4s": 14, "S 3p": 10, "Ag 4d": 1, "the rest": 75}}, "ground_state": {"method": "r²SCAN", "program": "our DFT code", "energy_above_hull_meV_per_atom": 0, "magnetic_order": "none"}, "notes_on_the_results": {"notes": ["Part of Ge 4p lies far down, among the s bands, which pull its lower mark down to −13.2 eV, and can pull its centre too, which comes out at −6.90 eV, so neither is given as a value.", "The rest of the states lies in shells that aren't named, such as most elements' outer s, or in no orbital, as between the atoms. At the conduction-band bottom it is so large that the named shells are a poor description. Most metals' empty p shells aren't projected on, so their neighbours' counts and shares take in part of that weight."]}, "run_times": {"this_property": ["Our DFT code, r²SCAN single point with density of states (16 atoms, 4×4×4 k-mesh, 504-point k-mesh for the density of states): 43 s on 16 vCPUs (AMD EPYC)."]}}